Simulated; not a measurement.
{"formula": "BaSr3Co4O12", "space_group": "P1", "property": "Bader charges", "method": {"name": "r²SCAN+U (U = 2.3 eV on Co), with Bader's analysis of the density", "program": "our DFT code", "known_error": "In our tests on over 100 crystals, our DFT code's and VASP's mean charges of an element differed by 0.01 e in the median, and by about 0.3 e at most, in perchlorates, where our DFT code's match a calculation with all the electrons."}, "notes": ["A Bader charge is not an oxidation state: in a salt it's usually smaller, and in an alloy it also counts how the atoms share the space.", "Our own script averages the atoms' charges, and gives any maximum of the density on a bond between two like atoms of a non-metal or metalloid to those atoms.", "The remaining notes are on the crystal's structure and ground state.", "In our tests on oxides, the gap in r²SCAN with a U missed measured ones by 0.5 eV on average, and was about as often too wide as too narrow.", "r²SCAN+U can choose the wrong magnetic order, or give one to a crystal that really has none.", "With a U, an order of the d orbitals can distort a crystal far more than it really does."], "caution": "The crystal's structure or ground state is in some doubt; see the notes after the results.", "structure": {"cell": {"a": 4.857, "b": 5.493, "c": 9.395, "alpha": 90.08, "beta": 90.67, "gamma": 90.04}, "sites": [["Ba", "1a", 0, 0, 0], ["Sr", "1a", 0.012, 0.5001, 0.5017], ["Sr", "1a", 0.5037, 0.4987, 0.1692], ["Sr", "1a", 0.5166, 0.9993, 0.6674], ["Co", "1a", 0.1764, 0.4996, 0.8305], ["Co", "1a", 0.3529, 0.9996, 0.3406], ["Co", "1a", 0.6764, 0.4997, 0.8301], ["Co", "1a", 0.8534, 0.9999, 0.3404], ["O", "1a", 0.0954, 0.2273, 0.2662], ["O", "1a", 0.1058, 0.7722, 0.2661], ["O", "1a", 0.1191, 0, 0.4922], ["O", "1a", 0.4083, 0.4997, 0.6797], ["O", "1a", 0.4327, 0.7234, 0.908], ["O", "1a", 0.4354, 0.2757, 0.9077], ["O", "1a", 0.5892, 0.0004, 0.1886], ["O", "1a", 0.6084, 0.2252, 0.4153], ["O", "1a", 0.6175, 0.7742, 0.4149], ["O", "1a", 0.9144, 0.7223, 0.752], ["O", "1a", 0.9173, 0.2769, 0.7519], ["O", "1a", 0.9367, 0.5, 0.9827]], "relaxed_in": "r²SCAN+U (U = 2.3 eV on Co)", "starting_structure": "a calculated one from the Alexandria database"}, "values": {"mean_charges_e": {"Ba": 1.63, "Sr": 1.67, "Co": 1.61, "O": -1.09}, "mean_basin_volumes_Å3": {"Ba": 21.8, "Sr": 16.7, "Co": 6.6, "O": 12.7}}, "ground_state": {"method": "r²SCAN+U", "program": "our DFT code", "energy_above_hull_meV_per_atom": 8, "magnetic_order": "antiferromagnetic", "kind_of_order_is_decided_in_this_method": false}, "notes_on_the_results": {"notes": ["The remaining notes are on the crystal's structure and ground state.", "The crystal's structure is within 0.1 Å of space group Pm.", "The crystal's relaxation began in space group Pm with 20 atoms in the primitive cell, and didn't keep that symmetry.", "The magnetic order is undecided, since the lowest states are too close to rank with confidence."]}, "run_times": {"this_property": ["Our DFT code, r²SCAN+U single point with Bader charges (40 atoms, 80 k-points, spin-polarised): 3.4 min on 16 vCPUs (AMD EPYC)."]}}